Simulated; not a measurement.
{"formula": "ZnS", "space_group": "F-43m", "property": "point defect", "of": {"defect": "Li on Zn's site"}, "method": {"name": "HSE06 supercell at one k-point, with the atoms relaxed from where r²SCAN left them after a search in PBEsol, and corrected for its size, with r²SCAN's changes of energy in a larger supercell of 128 atoms", "program": "VASP 6.6.1, with our DFT code for the band gap and the permittivities, and pydefect 0.10.1 for the correction", "known_error": "Only two deep acceptors' levels were checked, which were 0.06 and 0.13 eV deeper than measured; it binds localised holes less deeply than our study in r²SCAN, by up to 2 eV in the widest gaps; those tests had no larger supercell and no relaxation in the hybrid."}, "notes": ["Charges from +1 to −1 were calculated, in a supercell of 54 atoms whose images lie 11.4 Å apart. There, at one mean-value k-point, away from Γ, VASP relaxed seven defect structures with PBEsol, and then, with r²SCAN, the best at each charge that the defect held. A relaxation stops, often at its first step in the second functional, once it is predicted to gain under 4 meV more in the first or 8 meV in the second, and that gain is counted. One that runs out of steps may have up to 50 meV left. The size correction (after Kumagai and Oba) uses a static permittivity of 8.5.", "This Li has no valence electron left to give once the defect's charge is −1, so at +1 the further holes are on the host's atoms, some of which may have formed a new bond. Only the nearest neighbours are listed, so longer bonds may be left out.", "The remaining notes are on the crystal's structure and ground state.", "The gap in r²SCAN is typically 20 to 30% too narrow, by our tests."], "caution": "Some of these results are doubtful; see the notes after them.", "values": {"host_band_gap_eV": 3.37, "stable_charges": [1, -1], "further_charges_may_be_stable": true, "transition_levels": [{"charges": "+1/-1", "above_valence_band_eV": 0.21, "below_conduction_band_eV": 3.16}]}, "structure": {"cell": {"a": 5.39}, "sites": [["Zn", "4a", 0, 0, 0], ["S", "4c", 0.25, 0.25, 0.25]], "relaxed_in": "r²SCAN", "starting_structure": "a measured one from the Crystallography Open Database"}, "ground_state": {"method": "r²SCAN", "program": "our DFT code", "energy_above_hull_meV_per_atom": 0, "magnetic_order": "none"}, "notes_on_the_results": {"notes": ["VASP then relaxed the perfect cell and three of the defect's structures in HSE06, on the same lattice. The perfect cell's atoms hardly moved. The valence-band top is the perfect cell's highest level, moved by r²SCAN's step from its k-point to the true top, and the gap of 3.4 eV is HSE06's by our DFT code.", "With r²SCAN, VASP also relaxed the states that are stable or nearly so in a larger supercell, of 128 atoms whose images lie 15.2 Å apart, and corrected them likewise. That changed their energies by −0.06 eV at +1, +0.10 eV at 0 and −0.01 eV at −1. HSE06 wasn't run in that cell, and its energies at those charges are given the same changes. A still larger cell might move a level by up to as much again, either way.", "As the Fermi level rises through the gap, the defect's charge goes from +1 to −1. (+1/−1) lies 0.21 eV above the valence-band top and 3.16 eV below the conduction-band bottom. It takes more than one electron at once, but there the charge 0 lies 0.04 eV higher by a hydrogen-like estimate, so near that a negative U isn't shown.", "Counting from the valence-band top, the study from r²SCAN's energies, in the same gap, has (0/−1) at 0.26 eV. That study's energy at a charge of 0 isn't plain r²SCAN's, whose self-interaction tends to spread a carrier. The trapped hole's energy is taken from its orbital, as calculated in the same structure without that carrier.", "At a charge of −1, it has 4 S at 2.34 Å, where Zn had 4 S at 2.33 Å. At a charge of +1, it has 4 S at 2.24 to 2.39 Å, where Zn had 4 S at 2.33 Å, and lies 0.6 Å off the site, and 2 S atoms have moved 0.9 Å off their sites.", "In HSE06 some of the charge is in a band at a charge of 0, so that state is left out.", "The defect's own relaxation in HSE06 gained 0.01 eV at +1 and 0.01 eV at −1.", "No starting structure put a second hole into the first one's distortion, so a state with two may lie lower than any here, which would deepen its level or add one.", "A charge of 0 came out stable in r²SCAN, and here its energy is only an estimate, so the level that skips it may be false.", "HSE06 often makes so wide a gap too narrow, by a few tenths of an eV or, in the widest, by over 2 eV, so levels may lie further from one edge or both than is given, and one just inside the true gap may be missed."]}, "run_times": {"this_property": ["Our DFT code, r²SCAN single point (2 atoms, 6×6×6 k-mesh): 4 s on 4 vCPUs (AMD EPYC).", "Our DFT code, HSE06 single point (2 atoms, 6×6×6 k-mesh): 4 s on 16 vCPUs (AMD EPYC).", "Our DFT code, r²SCAN single point with band energies (2 atoms, 432 k-points, bands at 4 k-points): 3 s on 4 vCPUs (AMD EPYC).", "Our DFT code, r²SCAN DFPT Γ-point phonons, permittivity and Born charges with their ground state (2 atoms, 7×7×7 k-mesh, 7×7×7 k-mesh for the density and further k-points of its own for the field's response): 7 s on 4 vCPUs (AMD EPYC).", "pydefect, finite-size charge corrections, 15 runs: 2 to 3 s each on 4 vCPUs, summing to 32 s.", "Its runs, timed or not, include those on the perfect crystal, and the semilocal search for the defect's structures."]}}